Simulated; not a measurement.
{"formula": "Ba3Ag2Ga4", "space_group": "C2/m", "property": "electric field gradients and quadrupole couplings", "method": {"name": "r²SCAN", "program": "dft", "known_error": "These runs use the DFT code's usual PAW data, as the ground state did."}, "notes": ["The gradients are for atoms at rest. Vzz is the tensor's principal value of largest size. A coupling is the size of eQVzz/h, for the isotope's tabulated quadrupole moment Q (Stone, IAEA, INDC(NDS)-0833, 2021). A site's number counts its element's sites in the structure's order.", "The gradients are those of the magnetic state, whose order, uneven filling of the orbitals or slight distortion can give a site a gradient or an asymmetry that the structure's symmetry forbids. Where it makes a site's atoms differ, the largest is given. An NQR line leaves out the hyperfine field of that order, which would split it."], "caution": "Some of these results are doubtful; see the notes after them.", "values": {"sites": {"Ba1": {"Vzz_1e21_V_per_m2": -8.51, "asymmetry": 1.0, "isotope": "137Ba", "quadrupole_coupling_size_MHz": 48.5, "highest_NQR_line_MHz": 28.0}, "Ba2": {"Vzz_1e21_V_per_m2": -3.78, "asymmetry": 0.34, "isotope": "137Ba", "quadrupole_coupling_size_MHz": 21.5, "highest_NQR_line_MHz": 11.0}, "Ag": {"Vzz_1e21_V_per_m2": 8.73, "asymmetry": 0.37}, "Ga1": {"Vzz_1e21_V_per_m2": -3.81, "asymmetry": 0.73, "Vzz_axis": "along b", "isotope": "69Ga", "quadrupole_coupling_size_MHz": 15.8, "highest_NQR_line_MHz": 8.56}, "Ga2": {"Vzz_1e21_V_per_m2": 1.68, "asymmetry": 0.49, "Vzz_axis": "at 48° to its shortest bond (to Ag)", "isotope": "69Ga", "quadrupole_coupling_size_MHz": 6.93, "highest_NQR_line_MHz": 3.6}}}, "structure": {"cell": {"a": 12.305, "b": 4.455, "c": 9.624, "beta": 99.08}, "sites": [["Ba", "2a", 0, 0, 0], ["Ba", "4i", 0.3887, 0, 0.6101], ["Ag", "4i", 0.3148, 0, 0.2028], ["Ga", "4i", 0.1161, 0, 0.6755], ["Ga", "4i", 0.2805, 0, 0.9189]], "relaxed_in": "r²SCAN", "starting_structure": "a calculated one from the Alexandria database"}, "ground_state": {"method": "r²SCAN", "program": "dft", "energy_above_hull_meV_per_atom": 115, "magnetic_order": "antiferromagnetic"}, "notes_on_the_results": {"notes": ["By Löwdin's projections in the DFT code, Ga1's p orbital along the axis of Vzz holds 0.84 electrons, and the two across it 0.73 each on average; Ga2's p orbital along the axis of Vzz holds 0.76 electrons, and the two across it 0.78 each on average. These counts move charge from anions to cations, so they compare only between sites with like neighbours, and to about 0.03 electron. In our tests an imbalance of under 0.2 electron followed the gradient poorly.", "At Ba1, Ba2 and Ag, a coarser mesh of k-points may change the gradient by up to a quarter, or by 0.04 × 10²¹ V/m² where it is small.", "Where the asymmetry is near 1, Vzz's sign and axis say little.", "The remaining notes are on the crystal's structure and ground state.", "Only some starts reach its moments, and DFT often gives such a metal moments that the real one lacks, so this one's may not be real."]}, "run_times": {"this_property": ["r²SCAN single point with electric field gradients (9 atoms, 1,600 k-points, spin-polarised): 4.8 min on 16 vCPUs (Intel Xeon).", "r²SCAN single point with electric field gradients on a coarser k-mesh as a check (9 atoms, 800 k-points, spin-polarised): 4.3 min on 16 vCPUs (Intel Xeon).", "r²SCAN single point, 2 runs (9 atoms, 384 k-points, spin-polarised): 2.6 to 4.0 min each on 16 vCPUs (Intel Xeon).", "Together these used 4.2 vCPU-hours."]}}